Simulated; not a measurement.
{"formula": "Sc2Au4Zn3", "space_group": "C2/m", "property": "optical response and colour of a metal", "method": {"name": "r²SCAN", "program": "dft", "known_error": "In our tests on 21 metals, its reflectance near 633 nm missed the measured one by 4 percentage points in the median, but by 19 to 28 in copper, TiN and AuAl₂, and in an earlier test by 38 in VN."}, "notes": ["The spectrum is that of independent particles, without local fields or spin–orbit coupling. The free electrons' damping isn't calculated, but taken as 0.1 eV. The transitions between bands are smeared by 0.1 eV, and their lifetimes, which would smooth peaks and dips, are left out.", "A reflectance is a flat surface's at normal incidence, and the colour is that of its mirror reflection in daylight. They and ε are means over polarisations. The film is free-standing and has that mean ε, and the sunlight is AM1.5G. The sphere is far smaller than the wavelength, and a value for a range is a mean over photon energy.", "r²SCAN puts the filled d bands of Au too high, so any transitions from them begin too low, in a true metal by some tenths of an eV.", "The lowest plasmon is taken as the first energy at which ε₁ rises through zero with an ε₂ under 2, or under 5 if that zero is sharp. The strongest peak of energy loss can lie far higher. Over 8 eV ε₁ often grazes zero, so the plasmon can be many eV wide, and another zero could have counted. Its energy hasn't been tested against measurement."], "values": {"unscreened_plasma_energy_of_free_electrons_eV": 4.51, "least_unscreened_plasma_energy_over_polarisations_eV": 4.09, "polarisation_of_plasmon_and_onset": "in the direction in which the crystal conducts best", "lowest_plasmon_eV": 11.68, "interband_onset_eV": null, "reflectance_percent": {"450 nm": 47, "550 nm": 57, "633 nm": 62, "650 nm": 64}, "permittivity_at_633_nm": {"ε1": -8.0, "ε2": 14}, "interband_ε2": {"0.5 eV": 100, "0.75 eV": 61, "1 eV": 43, "1.25 eV": 30, "1.5 eV": 20, "2 eV": 14, "3 eV": 10, "5 eV": 8.0}, "plasmonic_quality_−ε1/ε2_at_633_nm": 0.57, "colour_CIELAB": {"L*": 80, "a*": 1, "b*": 9, "C*": 9}, "sunlight_absorbed_by_an_opaque_piece_percent": 35, "daylight_through_a_10_nm_film_percent": 32, "width_of_hyperbolic_range_eV": 0.0, "absorption_of_a_small_sphere_in_water_um2_per_um3": {"400 to 700 nm": 22, "700 to 1350 nm": 4.3}, "mean_interband_ε2_from_800_to_2500_nm": 46}, "structure": {"cell": {"a": 8.066, "b": 4.6, "c": 8.549, "beta": 97.67}, "sites": [["Sc", "4i", 0.3707, 0, 0.232], ["Au", "4i", 0.0526, 0, 0.3362], ["Au", "4i", 0.3124, 0, 0.903], ["Zn", "2a", 0, 0, 0], ["Zn", "4i", 0.2696, 0, 0.5875]], "relaxed_in": "r²SCAN", "starting_structure": "a calculated one from the Alexandria database"}, "ground_state": {"method": "r²SCAN", "program": "dft", "energy_above_hull_meV_per_atom": 53, "magnetic_order": "none"}, "notes_on_the_results": {"notes": ["The free electrons' plasma energy is 4.51 eV (5.2 at 18° from c, 4.2 at 10° from a and 4.1 along b). The plasmon is given for light polarised in the direction in which the crystal conducts best. With the transitions between bands, the lowest plasmon lies at 11.68 eV, where that polarisation's ε₁ rises through zero and ε₂, with the free electrons' part, is 1.4.", "For light polarised in the direction in which the crystal conducts best, the ε₂ of the transitions between bands is already over 1 at 0.3 eV, the lowest energy that is looked at, so no onset is given. A clear window, in which it stays under 1 just above the plasmon, is looked for only where the plasmon lies under 5 eV.", "At 633 nm, depending on the polarisation, the reflectance runs from 60 to 64%, a contrast of 4 points.", "The absorption of a small sphere of it in water has no strong, clear peak between 0.5 and 5 eV, but rises to 60 μm² per μm³ by 5 eV. The sphere's plasmon needs ε₁ near −3.5 and a small ε₂.", "From 3.14 eV to 3.98 eV, ε₁ is negative for one polarisation and positive for another, and that is the widest of several such stretches. But to count as hyperbolic it has to be larger in size than ε₂ in both, and no such range is 0.05 eV wide. Within that stretch it comes nearest at 3.40 eV, where ε is −2.2 + 10i at 38° from a and 0.58 + 9.3i at 31° from c."]}, "run_times": {"this_property": ["r²SCAN single point with independent-particle optics (9 atoms, 384 k-points, 192-point k-mesh for the optics, 125 bands, k·p interpolation between the k-points): 2.4 min on 4 vCPUs (AMD EPYC)."]}}